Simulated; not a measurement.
{"material": "amorphous Ta₉₃Ge₇ oxide", "family": "optical oxide films and glasses", "design": {"base": "Ta", "second": "Ge", "second_percent": 7, "third": null, "third_percent": 0, "fourth": null, "fourth_percent": 0}, "nominal_atomic_percent": {"Ge": 2.02, "O": 71.14, "Ta": 26.84}, "method": "One cell of this glass, which learned potentials quenched from the melt and DFT then relaxed. One cell's values scatter about the glass's. Springs kept the hot anions from pairing. So fast a quench leaves more disorder than a real glass has, and the composition may really crystallise or unmix. VASP then calculated the cells in r²SCAN+rVV10 at one k-point, without spin. A cell counts as relaxed if no force is over 0.15 eV/Å. A learned potential proposes how the ions follow a strain or a field, and directions in which it slides are pinned. That can leave one cell's modulus a fifth too high. The moduli are Voigt's averages, an upper bound. Neighbours are counted within 1.32 times the cation's usual distance to its three nearest anions, and their means are over the cations. The mean bond length averages each kind of bond's median. The formation energy is from the elements' crystals and molecules, whose runs had their own cutoff and k-meshes, with no correction. The electrons' responses are plain r²SCAN's. The spectrum is of independent electrons on a finer mesh, with the empty bands raised by HSE06's shift. Tauc's line is fitted where α is 30,000 to 200,000 per cm, and no gap is given where it ends well below the cells' lowest transitions. The index is at 633 nm, from ε∞ in a finite field, with that spectrum's dispersion.", "check_against_measurements": {"summary": "Against measurements on dense films and bulk glasses of oxides and oxynitrides, this method's mean error, and its root-mean-square error in a change, were: density 1% low and 5% (45 cases); Young's modulus 18% low and 21% (29 cases); index 1% high and 3% (34 cases); dielectric constant κ 3% low and 37% (76 cases); Tauc gap 13% low and 23% (31 cases, and 1 with no value). Over amorphous materials of all sorts, they were 1% high and 2% for 50 bond lengths, and 1% high and 13% for 53 coordination numbers. No formation energy or thermal conductivity was compared.", "properties": {"density": {"bar": "met", "least_change_taken_as_resolved": "12%"}, "Young's modulus": {"bar": "missed, with an error in a change of 21% (23% among films), against a bar of 11% and 64% for predicting no change", "least_change_taken_as_resolved": "26%"}, "refractive index": {"bar": "missed, with an error in a change of 4.1% among films, against a bar of 3.5% and 19% for predicting no change", "least_change_taken_as_resolved": "7%"}, "dielectric constant κ": {"bar": "missed, with an error in a change of 37% (45% among films), against a bar of 15% and 90% for predicting no change", "least_change_taken_as_resolved": "57%"}, "Tauc gap": {"bar": "missed, with an error in a change of 23%, against a bar of 9% and 39% for predicting no change", "least_change_taken_as_resolved": "26%"}, "mean bond length": {"bar": "missed, with an error in a change of 2.7% among films, against a bar of 2% and 22% for predicting no change", "least_change_taken_as_resolved": "4%"}, "mean coordination number": {"bar": "missed, with an error in a change of 13% (15% among films), against a bar of 10% and 69% for predicting no change", "least_change_taken_as_resolved": "17%"}}}, "atoms_in_the_cell": {"Ge": 2, "O": 69, "Ta": 26}, "density_g_per_cm3": 7.429, "youngs_modulus_gpa": 100.579, "mean_coordination": 5.536, "mean_bond_length_angstrom": 1.941, "formation_energy_ev_per_atom": -2.96, "static_dielectric_constant": 19.531, "refractive_index": 2.112, "tauc_gap_ev": 4.657, "bulk_modulus_gpa": 74.072, "shear_modulus_gpa": 39.483, "electronic_dielectric_constant": 4.276, "hse06_gap_between_levels_at_gamma_ev": 4.742, "failures": [], "structure_from_the_learned_potential": {"cubic_cell_side_angstrom": 11.101, "positions_angstrom": {"Ge": [[8.814, 7.691, 5.695], [10.331, 3.437, 7.638]], "O": [[10.293, 3.879, 10.793], [3.373, 9.478, 6.059], [2.607, 1.868, 7.435], [5.366, 10.221, 0.239], [0.698, 8.917, 6.313], [7.19, 8.547, 10.179], [10.197, 3.658, 3.964], [5.465, 4.749, 9.057], [0.493, 4.326, 8.447], [9.26, 6.826, 10.735], [2.991, 4.477, 9.93], [10.604, 5.547, 2.184], [0.764, 6.094, 10.666], [0.134, 10.773, 1.619], [8.45, 8.436, 7.22], [9.666, 9.488, 9.491], [8.171, 10.486, 2.396], [2.731, 7.702, 4.216], [5.356, 10.438, 3.364], [8.8, 8.831, 4.322], [1.357, 7.637, 1.52], [5.682, 9.446, 7.519], [3.6, 4.071, 5.718], [1.776, 10.902, 10.682], [3.485, 5.734, 1.089], [0.57, 0.224, 8.326], [4.252, 8.199, 1.483], [3.947, 1.48, 10.062], [3.294, 10.33, 8.509], [10.028, 0.52, 3.865], [6.261, 4.126, 6.424], [7.508, 6.56, 5.108], [8.876, 4.255, 7.219], [5.491, 3.168, 3.758], [1.594, 5.869, 6.231], [4.154, 6.939, 6.515], [8.56, 0.095, 7.618], [8.622, 3.05, 1.538], [11.023, 2.253, 1.945], [10.432, 7.109, 8.483], [4.715, 6.07, 3.823], [2.657, 1.326, 1.82], [1.516, 3.965, 1.153], [9.741, 0.874, 10.734], [5.831, 6.421, 0.17], [1.623, 2.936, 4.104], [7.089, 10.457, 5.375], [2.763, 10.299, 3.308], [7.05, 4.8, 2.547], [2.089, 5.451, 3.444], [7.128, 1.787, 0.303], [7.609, 1.933, 3.483], [7.719, 3.593, 9.578], [6.381, 0.507, 9.101], [6.697, 7.965, 2.817], [5.781, 1.415, 6.547], [1.284, 2.205, 10.273], [0.356, 9.031, 3.792], [5.26, 1.379, 1.802], [9.86, 8.413, 1.648], [3.724, 1.479, 4.768], [10.271, 6.786, 5.766], [5.393, 3.657, 0.707], [9.728, 2.207, 8.752], [2.181, 7.761, 8.083], [1.347, 0.229, 5.329], [0.062, 2.569, 6.366], [4.437, 8.004, 9.519], [7.549, 6.374, 8.449]], "Ta": [[6.527, 6.256, 3.548], [2.402, 0.729, 9.069], [4.657, 4.969, 10.791], [3.178, 5.945, 5.274], [1.155, 4.303, 10.274], [1.722, 1.955, 5.742], [3.836, 8.594, 7.689], [1.897, 9.488, 4.862], [3.958, 0.617, 3.095], [2.946, 7.09, 2.238], [8.707, 7.813, 9.17], [6.657, 2.85, 2.068], [10.694, 6.869, 0.9], [5.116, 2.924, 5.523], [5.487, 8.272, 10.975], [9.501, 2.168, 3.167], [7.141, 4.637, 8.098], [6.697, 10.959, 7.187], [5.574, 0.839, 10.732], [10.137, 9.877, 2.834], [7.074, 9.73, 3.626], [0.549, 7.249, 7.119], [0.79, 4.142, 2.845], [1.132, 1.089, 0.807], [9.939, 0.148, 8.93], [8.95, 2.669, 10.67]]}}, "structure_relaxed_by_dft": {"cubic_cell_side_angstrom": 11.0, "positions_angstrom": {"Ge": [[8.574, 7.785, 5.436], [10.191, 3.378, 7.446]], "O": [[10.149, 3.779, 10.853], [3.458, 9.237, 6.201], [2.601, 1.741, 7.571], [5.317, 10.035, 0.215], [0.787, 8.931, 6.238], [7.025, 8.193, 10.17], [10.054, 3.663, 3.982], [5.481, 4.842, 8.971], [0.248, 4.401, 8.41], [9.08, 6.664, 10.677], [2.863, 4.511, 9.675], [10.455, 5.545, 2.21], [0.68, 6.047, 10.65], [0.106, 10.954, 1.454], [8.193, 8.514, 7.032], [9.325, 9.339, 9.368], [8.271, 10.864, 2.475], [2.665, 7.675, 4.22], [5.878, 0.262, 3.673], [8.826, 9.113, 4.232], [1.193, 7.718, 1.531], [5.652, 8.877, 7.843], [3.208, 3.95, 5.695], [2.065, 0.028, 10.902], [3.256, 5.799, 1.003], [0.569, 10.976, 8.458], [4.003, 8.242, 1.622], [4.088, 1.397, 9.708], [3.256, 9.914, 8.694], [10.123, 0.638, 3.988], [6.07, 3.676, 6.366], [7.364, 6.834, 4.497], [8.707, 4.053, 6.875], [5.247, 2.788, 3.339], [1.445, 5.887, 6.048], [4.092, 6.64, 6.555], [8.683, 10.999, 7.255], [8.248, 2.646, 1.608], [10.755, 2.317, 2.004], [10.253, 7.077, 8.356], [4.616, 6.058, 3.682], [2.7, 1.547, 1.999], [1.477, 3.674, 1.089], [9.305, 0.775, 10.56], [5.9, 6.395, 0.998], [1.588, 2.862, 3.989], [6.596, 9.492, 5.324], [3.319, 10.294, 3.475], [6.91, 4.639, 2.636], [2.019, 5.381, 3.374], [6.817, 2.141, 10.801], [7.617, 2.204, 4.378], [7.873, 3.864, 9.379], [6.624, 0.066, 8.943], [6.509, 8.379, 2.375], [6.156, 0.811, 6.427], [1.235, 2.197, 10.057], [0.611, 9.315, 3.662], [5.254, 1.277, 1.425], [9.669, 8.458, 1.692], [3.974, 1.587, 4.948], [10.024, 6.899, 5.649], [5.149, 3.943, 0.581], [9.636, 2.155, 8.639], [2.078, 7.508, 8.103], [1.719, 0.397, 5.324], [0.304, 2.667, 6.324], [4.407, 7.271, 9.893], [7.518, 6.335, 7.999]], "Ta": [[6.292, 6.352, 2.973], [2.382, 0.499, 9.077], [4.341, 5.297, 10.475], [3.115, 5.738, 5.198], [0.997, 4.278, 10.165], [2.095, 2.214, 5.807], [3.815, 8.241, 7.725], [2.081, 9.584, 4.876], [4.12, 0.926, 3.087], [2.734, 7.083, 2.309], [8.555, 7.588, 9.108], [6.272, 2.992, 1.689], [10.505, 6.881, 0.972], [5.912, 2.205, 5.224], [5.478, 8.146, 0.251], [9.251, 2.125, 3.329], [7.041, 4.563, 7.869], [6.896, 10.135, 7.136], [5.619, 0.694, 10.392], [10.166, 10.011, 2.74], [7.072, 9.803, 3.498], [0.501, 7.253, 6.969], [0.677, 4.017, 2.864], [1.215, 1.466, 0.876], [9.755, 0.076, 8.791], [8.785, 2.611, 10.511]]}}, "run_times": ["melt and quench on the learned potential PET-MAD-S 1.6 (with VASP's single points, to correct its pressure), 6 runs (97 atoms): 5,132 to 7,922 s each on 4 vCPUs (AMD EPYC).", "r²SCAN+rVV10 relaxation in VASP, 6 runs (97 atoms): 498 to 4,452 s each on 16 vCPUs (AMD EPYC, Intel Xeon).", "r²SCAN response to a field in VASP, 4 runs (97 atoms): 1,584 to 2,979 s each on 16 vCPUs (AMD EPYC, Intel Xeon).", "r²SCAN+rVV10 force constants in VASP, 4 runs (97 atoms): 929 to 1,106 s each on 16 vCPUs (AMD EPYC).", "r²SCAN+rVV10 elastic constants in VASP, 5 runs (97 atoms): 1,385 to 2,416 s each on 16 vCPUs (AMD EPYC, Intel Xeon).", "HSE06 levels in VASP, 4 runs (97 atoms): 218 to 401 s each on 16 vCPUs (AMD EPYC, Intel Xeon).", "r²SCAN optical spectrum in VASP, 4 runs (97 atoms): 626 to 962 s each on 16 vCPUs (AMD EPYC).", "r²SCAN+rVV10 elastic constants in VASP, with no result: 1,621 s on 16 vCPUs (Intel Xeon)."]}